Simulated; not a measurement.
{"formula": "K2Sc2Sb2O", "space_group": "I4/mmm", "property": "relaxed structure and formation energy", "method": {"name": "r²SCAN+rVV10", "program": "dft"}, "notes": ["A learned potential took the relaxation's first steps, and DFT finished it. No distortion of lower symmetry was looked for, except any that an order of spins or orbitals brings, so the crystal may be unstable against one.", "The values with spin–orbit coupling rest on a further run, with no atom moved. All the others leave it out.", "The hull is built from a list of measured and predicted phases of these elements, in the same method. Most of those were relaxed by a learned potential and then loosely by DFT, which in a few left the potential's cell as it was.", "In our tests the cohesive energies of 22 transition metals missed by 0.4 eV per atom on average, and a compound carries its elements' errors in proportion.", "Our list of phases has no other structure of this formula, so none was compared.", "Its two gaps alone don't show whether spin–orbit coupling has inverted the bands."], "caution": "Some of these results are doubtful; see the notes after them.", "values": {"formation_energy_eV_per_atom": -1.574, "energy_above_hull_meV_per_atom": 13, "cohesive_energy_eV_per_atom": 4.25, "band_gap_eV": 0.0, "states_at_fermi_level_per_eV_per_atom": 0.016, "unenhanced_sommerfeld_coefficient_mJ_per_K2_per_mol_of_atoms": 0.04, "density_g_per_cm3": 3.95, "volume_Å3_per_atom": 25.67, "magnetic_order": "none", "formation_energy_with_spin_orbit_eV_per_atom": -1.575, "band_gap_with_spin_orbit_eV": 0.11, "dimensions_of_bonding": 3, "is_polar": false, "nearest_neighbours_Å": {"Sc–O": 2.24, "Sc–Sb": 3.0, "K–O": 3.23}, "neighbours": {"K": "1 O at 3.23 Å and 5 Sb (4 at 3.40 and 1 at 3.74 Å)", "Sc": "2 O at 2.24 Å (180° apart), 4 Sb at 3.00 Å and 4 Sc at 3.17 Å", "Sb": "4 Sc at 3.00 Å and 5 K (4 at 3.40 and 1 at 3.74 Å)", "O": "4 Sc at 2.24 Å and 2 K at 3.23 Å [OSc₄K₂ octahedron, uneven bonds]"}, "shortest_distances_of_other_pairs_Å": {"K–Sc": 3.93, "Sb–Sb": 3.98}, "lowest_mixture_of_other_formulas": [{"formula": "K3ScSb2", "space_group": "Ibam", "share_of_atoms": 0.571, "formation_energy_eV_per_atom": -0.77, "structure_is_from": "Alexandria"}, {"formula": "Sc2O3", "space_group": "Ia-3", "share_of_atoms": 0.238, "formation_energy_eV_per_atom": -3.914, "structure_is_from": "the Materials Project"}, {"formula": "ScSb", "space_group": "Fm-3m", "share_of_atoms": 0.191, "formation_energy_eV_per_atom": -1.13, "structure_is_from": "the Materials Project"}], "energy_above_that_mixture_meV_per_atom": 13}, "structure": {"cell": {"a": 4.48, "c": 17.907}, "sites": [["K", "4e", 0, 0, 0.1802], ["Sc", "4c", 0, 0.5, 0], ["Sb", "4e", 0, 0, 0.389], ["O", "2a", 0, 0, 0]], "relaxed_in": "r²SCAN+rVV10", "before_relaxation": {"source": "a calculated one from the Alexandria database", "space_group": "I4/mmm", "cell": {"a": 4.508, "c": 18.347}, "sites": [["K", "4e", 0, 0, 0.1789], ["Sc", "4c", 0, 0.5, 0], ["Sb", "4e", 0, 0, 0.3903], ["O", "2a", 0, 0, 0]]}}, "notes_on_the_results": {"notes": ["The states at the Fermi level are averaged over about 0.1 eV. The mesh of k-points doesn't resolve so few, so they and the Sommerfeld coefficient are only rough.", "The formation energy is relative to bcc K, hcp Sc (ferromagnetic in r²SCAN+rVV10, unlike the real metal; the moments lower that metal by about 40 meV per Sc atom), rhombohedral Sb and O₂ molecules.", "No moments survive from a start with parallel spins.", "Any gap is under 0.05 eV, as the valence and conduction bands touch or nearly do. They are at most 0.03 eV apart.", "Its bands, in r²SCAN+rVV10, touch or overlap only slightly, and that functional can close a real gap."], "on_the_method": {"known_error": "On compounds with a large volume per atom in our tests, it missed measured formation enthalpies by 0.06 eV per atom and volumes by 1.7% on average. Its competing phases and elements may have used any of our builds. Put on one zero, their energies agreed within 0.13 meV per atom in nine of ten, but about one magnetic run in fifty ended in another state."}}, "run_times": {"relaxation_and_ground_state": ["The learned potential PET-MAD, first guess at the structure, which DFT may not use (7 atoms): 8 s on 4 vCPUs (AMD EPYC).", "r²SCAN+rVV10 single point, 4 runs (7 atoms): from 6 s (243 k-points, light settings) to 11 s (243 k-points, spin-polarised, light settings) on 4 vCPUs, summing to 37 s.", "r²SCAN+rVV10 relaxation (7 atoms, 243 k-points, 5 steps): 5 s on 16 vCPUs (Intel Xeon).", "r²SCAN+rVV10 single point with band energies, 2 runs (7 atoms, 243 k-points): 5 s (bands at 127 k-points) and 10 s (bands at 351 k-points) on 16 vCPUs (Intel Xeon).", "r²SCAN+rVV10 single point with band energies, 2 runs (7 atoms, 243 k-points, bands at 6 k-points): 9 to 12 s each on 4 vCPUs (Intel Xeon).", "r²SCAN+rVV10 single point with density of states (7 atoms, 147 k-points, 1,176-point k-mesh for the density of states): 22 s on 4 vCPUs (Intel Xeon).", "r²SCAN+rVV10+SOC single point with density of states (7 atoms, 147 k-points, 1,176-point k-mesh for the density of states): 49 s on 16 vCPUs (Intel Xeon).", "r²SCAN+rVV10+SOC single point with band energies, 2 runs (7 atoms, 147 k-points): 6 s (bands at 10 k-points) and 7 s (with a search for the band edges over many further k-points) on 16 vCPUs (AMD EPYC).", "Together these used 28 vCPU-minutes."]}}